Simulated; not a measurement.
{"formula": "La3Ni2Ir7", "space_group": "R-3m", "property": "Bader charges", "method": {"name": "r²SCAN, with Bader's analysis of the density", "program": "our DFT code", "known_error": "In our tests on over 100 crystals, our DFT code's and VASP's mean charges of an element differed by 0.01 e in the median, and by about 0.3 e at most, in perchlorates, where our DFT code's match a calculation with all the electrons."}, "notes": ["Sites are numbered by element in the order of the structure's list, and are given only where an element's atoms differ by 0.05 e or more.", "A Bader charge is not an oxidation state: in a salt it's usually smaller, and in an alloy it also counts how the atoms share the space.", "Our own script averages the atoms' charges, and gives any maximum of the density on a bond between two like atoms of a non-metal or metalloid to those atoms.", "Electrons between the atoms, as in an electride, count as an atom's unless the density has a maximum there.", "The values leave out spin–orbit coupling."], "values": {"mean_charges_e": {"La": 1.55, "Ni": 0.07, "Ir": -0.69}, "charges_of_unlike_sites_e": {"La1": 1.64, "La2": 1.51, "Ir1": -0.75, "Ir2": -0.68}, "mean_basin_volumes_Å3": {"La": 18.8, "Ni": 11.4, "Ir": 19.0}}, "structure": {"cell": {"a": 5.349, "c": 25.681}, "sites": [["La", "3a", 0, 0, 0], ["La", "6c", 0, 0, 0.14], ["Ni", "6c", 0, 0, 0.333], ["Ir", "3b", 0, 0, 0.5], ["Ir", "18h", 0.1664, 0.8336, 0.2554]], "relaxed_in": "r²SCAN", "starting_structure": "a calculated one from the Alexandria database"}, "ground_state": {"method": "r²SCAN", "program": "our DFT code", "energy_above_hull_meV_per_atom": 4, "magnetic_order": "none"}, "run_times": {"this_property": ["Our DFT code, r²SCAN single point with Bader charges (12 atoms, 500 k-points): 38 s on 4 vCPUs (AMD EPYC)."]}}